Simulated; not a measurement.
{"formula": "Co3Pt7", "space_group": "C2/m", "property": "orbital make-up of the electronic states", "method": {"name": "r²SCAN, with Löwdin's projections of the states", "program": "our DFT code", "known_error": "In our tests on 61 crystals, our DFT code and VASP agreed within 0.05 eV on a centre and 1 point on a share nine times in ten, but another choice of orbitals often changes a share by 10 to 60% of itself, and typically moves a centre by 0.1 eV, or by 0.3 for an early metal's d and 0.7 for a metal's p."}, "notes": ["Our DFT code projects the states on free atoms' orbitals, made orthogonal by Löwdin's method, and our own script averages over energy, so counts and shares are approximate.", "A shell's centre is the mean energy of the middle 80% of its filled states, over all its element's atoms, and its marks are the means around their 10% and 90% points. Its count includes its share of the bonds, so a formally empty shell has one too.", "Energies are from the Fermi level, and states are counted down to −12 eV. A shell may have gaps between its marks, so its centre is a mean and needn't be a level. Weight in a distant band can pull a mark far out, and the centre too.", "Densities of states are of both spins, and are converged to about 5%, except beside narrow peaks and in dips. Those at the Fermi level are averaged over about 0.1 eV, so beside a steep edge they take in its tail.", "The rest of the states lies in shells that aren't named, such as most elements' outer s, or in no orbital, as between the atoms. Most metals' empty p shells aren't projected on, so their neighbours' counts and shares take in part of that weight.", "These states are calculated without spin–orbit coupling, which would split Pt 5d.", "The remaining notes are on the crystal's structure and ground state.", "r²SCAN puts the magnetic metals Cr, Fe and Co too low in energy beside many of their compounds, so one that has been made can seem unstable, most of all where that element is among its competing phases.", "r²SCAN can give a metal moments that are too large, or that the real one lacks, and can choose the wrong order."], "structure": {"cell": {"a": 13.893, "b": 3.836, "c": 5.45, "beta": 101.13}, "sites": [["Co", "2a", 0, 0, 0], ["Co", "4i", 0.2045, 0, 0.5971], ["Pt", "2c", 0, 0, 0.5], ["Pt", "4i", 0.2016, 0, 0.1078], ["Pt", "4i", 0.3966, 0, 0.6945], ["Pt", "4i", 0.4007, 0, 0.199]], "relaxed_in": "r²SCAN", "starting_structure": "a calculated one from the Alexandria database"}, "values": {"filled_shells": {"Co 3d": {"electrons_per_atom": 7.6, "centre_eV": -2.76, "lower_mark_eV": -5.1, "upper_mark_eV": -0.6}, "Pt 5d": {"electrons_per_atom": 9.0, "centre_eV": -3.64, "lower_mark_eV": -6.2, "upper_mark_eV": -1.0}}, "mean_states_per_eV_per_atom_in_ranges_from_the_fermi_level": {"−1.5 to 0 eV": 1.17, "−0.3 to 0 eV": 0.88, "0 to 0.3 eV": 0.78, "0 to 1.5 eV": 0.78}, "shares_at_the_fermi_level_percent": {"Pt 5d": 56, "Co 3d": 34, "the rest": 10}}, "ground_state": {"method": "r²SCAN", "program": "our DFT code", "energy_above_hull_meV_per_atom": 22, "magnetic_order": "ferromagnetic"}, "notes_on_the_results": {"notes": ["Within 1.5 eV of the Fermi level the density of states, per eV and atom and averaged over about 0.1 eV, is highest (1.60) at −1.45 eV. Within 1.5 eV of the Fermi level it is lowest (0.39) at the upper end of that range."]}, "run_times": {"this_property": ["Our DFT code, r²SCAN single point with density of states (10 atoms, 700 k-points, 3,888-point k-mesh for the density of states, spin-polarised): 4.2 min on 16 vCPUs (AMD EPYC)."]}}